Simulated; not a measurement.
{"formula": "Cu2Ge3O8", "space_group": "C2/m", "property": "effective masses", "method": {"name": "r²SCAN without spin–orbit coupling or phonons, as the bare bands' conductivity masses, averaged over each edge's carriers at 300 K", "program": "The DFT code and BoltzTraP2 26.3.1", "known_error": "We have no test on magnets or on bands as narrow as its electrons' and holes', whose masses depend strongly on the functional, and whose real carriers often hop as small polarons."}, "notes": ["A carrier's mass is the harmonic mean over directions.", "The distance to the next band is the least at one k-point, among the states within 0.1 eV of the edge.", "The masses are averaged over magnetic domains.", "The moments are held in their order, which a real crystal may have lost at 300 K. Another order, even of nearly the same energy, can halve or double a heavy mass.", "Values are capped at 50 mₑ. A heavier mass is only rough, and the interpolation's noise can make it far too light.", "The remaining notes are on the crystal's structure and ground state.", "r²SCAN can choose the wrong magnetic order, or give one to a crystal that really has none."], "caution": "Some of these results are doubtful; see the notes after them.", "values": {"electron_mass_mₑ": 46, "electron_masses_by_direction_mₑ": {"along b": 31, "at 28° from the normal to the bc plane": 33, "at 28° from c": "over 50"}, "electron_density_of_states_mass_mₑ": 21, "effective_density_of_conduction_states_at_300_K_per_cm3": 2.5e+21, "distance_to_the_next_conduction_band_of_its_spin_eV": 0.14, "hole_mass_mₑ": 5.5, "hole_masses_by_direction_mₑ": {"at 38° from a": 2.3, "along b": 14, "at 38° from the normal to the ab plane": 29}, "hole_density_of_states_mass_mₑ": 9.7, "effective_density_of_valence_states_at_300_K_per_cm3": 7.6e+20, "distance_to_the_next_valence_band_of_its_spin_eV": 0.33}, "structure": {"cell": {"a": 9.783, "b": 5.63, "c": 4.956, "beta": 101.15}, "sites": [["Cu", "4i", 0.2806, 0, 0.9314], ["Ge", "2a", 0, 0, 0], ["Ge", "4h", 0, 0.2616, 0.5], ["O", "4i", 0.0962, 0, 0.3633], ["O", "4i", 0.3954, 0, 0.6084], ["O", "8j", 0.1169, 0.2269, 0.868]], "relaxed_in": "r²SCAN", "starting_structure": "a calculated one from the Alexandria database"}, "ground_state": {"method": "r²SCAN", "program": "dft", "energy_above_hull_meV_per_atom": 81, "magnetic_order": "antiferromagnetic"}, "notes_on_the_results": {"notes": ["Electrons: 31.1 mₑ along b, 32.9 at 28° from the normal to the bc plane and 380 at 28° from c, with a harmonic mean of 46.0. Their density-of-states mass, with all bands and valleys, is 21.3 mₑ. At the edge's own wavevector, the next band of its spin lies 0.23 eV higher. Among the states within 0.1 eV of the edge, that vertical distance falls to about 0.14 eV.", "The gap of these bands, 1.03 eV, is well under HSE06's, 3.75, but HSE06 can overstate the gaps of such compounds, so either may be the nearer.", "The magnetic cell is twice as large as the crystal's primitive cell. That folds the bands, so the next band can be the same one, brought from another wavevector.", "The remaining notes are on the crystal's structure and ground state.", "Without a U, the gap in r²SCAN of a compound with moments on an open d shell can be several times too narrow."]}, "run_times": {"this_property": ["r²SCAN single point with band energies, 5 runs (26 atoms, 168 k-points, spin-polarised): from 30 s (bands at 1 k-point) to 1.7 min (bands at 320 k-points) on 16 vCPUs (AMD EPYC), summing to 5.9 min.", "BoltzTraP2, band interpolation and Boltzmann transport (26 atoms, 8 bands, 371 irreducible k-points): 5 s on 4 vCPUs (Intel Xeon).", "Together these used 95 vCPU-minutes."]}}